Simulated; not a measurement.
{"formula": "Sr2TaN3", "space_group": "Cmcm", "property": "orbital make-up of the electronic states", "method": {"name": "r²SCAN, with Löwdin's projections of the states", "program": "our DFT code", "known_error": "In our tests on 61 crystals, our DFT code and VASP agreed within 0.05 eV on a centre and 1 point on a share nine times in ten, but another choice of orbitals often changes a share by 10 to 60% of itself, and typically moves a centre by 0.1 eV, or by 0.3 for an early metal's d and 0.7 for a metal's p."}, "notes": ["Our DFT code projects the states on free atoms' orbitals, made orthogonal by Löwdin's method, and our own script averages over energy, so counts and shares are approximate.", "A shell's centre is the mean energy of the middle 80% of its filled states, over all its element's atoms, and its marks are the means around their 10% and 90% points. Its count includes its share of the bonds, so a formally empty shell has one too.", "What a shell has below the lowest energy that is counted, as in the 2s bands of N, O and F, is left out, so its count can be short.", "Energies are from the valence-band top, and states are counted down to −12 eV. A shell may have gaps between its marks, so its centre is a mean and needn't be a level. Weight in a distant band can pull a mark far out, and the centre too.", "The shares of the highest filled and the lowest empty state are means over any states that are degenerate with them. Those within 0.3 eV can differ, since a flatter band nearby can outweigh that state.", "The rest of the states lies in shells that aren't named, such as most elements' outer s, or in no orbital, as between the atoms. Most metals' empty p shells aren't projected on, so their neighbours' counts and shares take in part of that weight.", "The empty d shell of Sr is projected on for the shares, and not for the counts.", "The d shell of Sr is wide enough to take in part of the neighbours' states, so its weight in the filled states can be too high.", "These states are calculated without spin–orbit coupling, which would split Ta 5d.", "The remaining notes are on the crystal's structure and ground state.", "The gap in r²SCAN is typically 20 to 30% too narrow, by our tests."], "caution": "The crystal's structure or ground state is in some doubt; see the notes after the results.", "values": {"filled_shells": {"Ta 5d": {"electrons_per_atom": 2.8, "centre_eV": -3.35, "lower_mark_eV": -4.3, "upper_mark_eV": -2.1}, "N 2p": {"electrons_per_atom": 4.4, "centre_eV": -2.32, "lower_mark_eV": -4.0, "upper_mark_eV": -0.8}}, "shares_within_0.3_eV_of_the_valence_band_top_percent": {"N 2p": 92, "Sr 4d": 3, "Ta 5d": 2, "the rest": 3}, "shares_within_0.3_eV_of_the_conduction_band_bottom_percent": {"Sr 4d": 45, "Ta 5d": 39, "N 2p": 9, "the rest": 7}, "shares_of_the_highest_filled_state_percent": {"N 2p": 97, "the rest": 3}, "shares_of_the_lowest_empty_state_percent": {"Sr 4d": 46, "Ta 5d": 41, "N 2p": 6, "the rest": 7}}, "structure": {"cell": {"a": 9.955, "b": 6.784, "c": 5.739}, "sites": [["Sr", "8g", 0.1672, 0.1549, 0.25], ["Ta", "4c", 0, 0.5923, 0.25], ["N", "4c", 0, 0.8689, 0.25], ["N", "8e", 0.3605, 0, 0]], "relaxed_in": "r²SCAN", "starting_structure": "a calculated one from the Alexandria database"}, "ground_state": {"method": "r²SCAN", "program": "our DFT code", "energy_above_hull_meV_per_atom": 50, "magnetic_order": "none"}, "notes_on_the_results": {"notes": ["The remaining notes are on the crystal's structure and ground state.", "The crystal lies 50 meV per atom above another structure of this formula, a measured one (COD 1531138) in space group C2/c."]}, "run_times": {"this_property": ["Our DFT code, r²SCAN single point with density of states, 2 runs (12 atoms, 5×5×5 k-mesh, 10×10×10 k-mesh for the density of states): 15 s each on 16 vCPUs (AMD EPYC).", "Of these, the runs added for the analysis of the shells (methods run: r²SCAN) used 4.0 vCPU-minutes.", "Of these, the runs added for the analysis of the band edges (methods run: r²SCAN) used 4.0 vCPU-minutes.", "A calculation may also rest on runs that weren't added for it."]}}